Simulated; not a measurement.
{"formula": "Ba3SrCa12", "space_group": "P4/mmm", "property": "orbital make-up of the electronic states", "method": {"name": "r²SCAN, with Löwdin's projections of the states", "program": "our DFT code", "known_error": "In our tests on 61 crystals, our DFT code and VASP agreed within 0.05 eV on a centre and 1 point on a share nine times in ten, but another choice of orbitals often changes a share by 10 to 60% of itself, and typically moves a centre by 0.1 eV, or by 0.3 for an early metal's d and 0.7 for a metal's p."}, "notes": ["Our DFT code projects the states on free atoms' orbitals, made orthogonal by Löwdin's method, and our own script averages over energy, so counts and shares are approximate."], "caution": "Some of these results are doubtful; see the notes after them.", "values": {"filled_shells": null, "shares_at_the_fermi_level_percent": null}, "structure": {"cell": {"a": 5.754, "c": 23.216}, "sites": [["Ba", "1a", 0, 0, 0], ["Ba", "2g", 0, 0, 0.2528], ["Sr", "1b", 0, 0, 0.5], ["Ca", "1c", 0.5, 0.5, 0], ["Ca", "1d", 0.5, 0.5, 0.5], ["Ca", "2h", 0.5, 0.5, 0.2527], ["Ca", "4i", 0, 0.5, 0.1263], ["Ca", "4i", 0, 0.5, 0.3788]], "relaxed_in": "r²SCAN", "starting_structure": "a calculated one from the Alexandria database"}, "ground_state": {"method": "r²SCAN", "program": "our DFT code", "energy_above_hull_meV_per_atom": 38, "magnetic_order": "ferromagnetic", "kind_of_order_is_decided_in_this_method": false}, "notes_on_the_results": {"notes": ["A run for this analysis departs from the ground state's: a moment differs by 0.18 μB. So one of the two isn't converged, or they are in different states. For that reason its figures, which follow, don't count as the crystal's values. Filled states per atom, of the shells that this analysis covers, with their centre, and in brackets their mean energies around the 10% and the 90% mark: Ba 5p, 6.0 electrons at −14.35 eV (−14.39 to −14.31). Energies are from the Fermi level, and states are counted down to −17 eV. A shell may have gaps between its marks, and a little weight in a distant band can pull either one far out.", "A run for this analysis departs from the ground state's: a moment differs by 0.18 μB. So one of the two isn't converged, or they are in different states. For that reason its figures, which follow, don't count as the crystal's values. States at the Fermi level, per eV and per atom of each element: Ba 5d 1.543, Sr 4d 1.177 and Ca 3d 0.742. So the states there are 23% Ba 5d, 6% Sr 4d, 44% Ca 3d and 28% in other orbitals. The d shells of Ba, Sr and Ca are wide enough to take in part of their neighbours' states, so their shares can be too high. All the states, of both spins, per eV and atom: 1.278 at the Fermi level. Below it they average 1.112 over 0.3 eV and 0.847 over 1.5 eV, and above it 1.268 and 1.713. Within 1.5 eV of the Fermi level, and averaged over about 0.1 eV, that density is highest (2.41) at +1.15 eV. It is lowest (0.57) at the lower end of that range.", "The remaining notes are on the crystal's structure and ground state.", "The magnetic order is undecided, since the lowest states are too close to rank with confidence. DFT often gives a metal weak moments that the real one lacks, so this one's may not be real."]}, "run_times": {"this_property": ["Our DFT code, r²SCAN single point with density of states, 6 runs (16 atoms, 432-point k-mesh for the density of states, spin-polarised): from 2.0 min (108 k-points) to 6.0 min (300 k-points) on 16 vCPUs (AMD EPYC), summing to 25 min.", "Of these, the runs added for the analysis of the shells (methods run: r²SCAN) used 3.4 vCPU-hours.", "Of these, the runs added for the analysis of the Fermi level (methods run: r²SCAN) used 3.4 vCPU-hours.", "A calculation may also rest on runs that weren't added for it."]}}